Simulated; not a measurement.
{"formula": "Y4CS", "space_group": "P2/m", "property": "pair of antisites", "of": {"defect": "C and S on each other's sites", "charge": 0}, "method": {"name": "r²SCAN supercell, relaxed in a fixed cell", "program": "dft", "known_error": "It wasn't checked against measurement; in our tests larger cells changed it by up to 0.52 eV, and may change it by more where the two atoms aren't neighbours or leave their sites."}, "notes": ["Two nearby atoms of unlike elements, from among C and S, were exchanged in an antiferromagnetic supercell of 48 atoms that repeats every 10.7 Å, and all atoms were relaxed in the fixed cell."], "caution": "Some of these results are doubtful; see the notes after them.", "structure": {"cell": {"a": 6.391, "b": 3.728, "c": 6.555, "beta": 107.61}, "sites": [["Y", "2m", 0.2398, 0, 0.7692], ["Y", "2n", 0.232, 0.5, 0.2107], ["C", "1a", 0, 0, 0], ["S", "1f", 0, 0.5, 0.5]], "relaxed_in": "r²SCAN", "starting_structure": "a calculated one from the Alexandria database"}, "values": {"energy_to_exchange_two_nearby_atoms_eV": 0.29}, "ground_state": {"method": "r²SCAN", "program": "dft", "energy_above_hull_meV_per_atom": 58, "magnetic_order": "antiferromagnetic"}, "notes_on_the_results": {"notes": ["The pair is C–S (3.77 Å), whose exchange takes 0.29 eV.", "The mean distance to the atoms that were nearest to each site goes from 2.50 to 2.72 Å with S on C's site (6 Y) and from 2.71 to 2.51 Å with C on S's site (6 Y). The only distance that shortens by 0.4 Å or more, to under 3.6 Å, is Y–Y, from 4.09 to 3.60 Å.", "It has a net moment of 1.90 μB.", "A learned potential (PET-OMat) gave DFT its first guess, and found no other low minimum by pushing the atoms around this pair, leaving aside any in which it goes back. The relaxation kept any symmetry that the pair has, which may be all that stops its atoms from going back.", "The remaining notes are on the crystal's structure and ground state.", "Only some starts reach its moments, and DFT often gives such a metal moments that the real one lacks, so this one's may not be real."]}, "run_times": {"this_property": ["The learned potential PET-OMat, relaxations of a supercell with an antisite pair (48 atoms, 1 defect position): 22 s on 16 vCPUs (AMD EPYC).", "r²SCAN relaxation in a fixed cell, 2 runs (48 atoms, 18 k-points, spin-polarised, 4 steps): 1.9 to 3.0 min each on 16 vCPUs (AMD EPYC).", "r²SCAN single point, 2 runs (spin-polarised): 26 s (12 atoms, 512 k-points) and 8.1 min (48 atoms, 128 k-points) on 16 vCPUs (AMD EPYC).", "r²SCAN single point (12 atoms, 72 k-points, spin-polarised): 52 s on 4 vCPUs (Intel Xeon).", "Together these used 3.7 vCPU-hours.", "Its runs, timed or not, include those on the perfect crystal."]}}